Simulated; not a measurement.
{"formula": "La3Zn2Al7", "space_group": "R-3m", "property": "relaxed structure and formation energy", "method": {"name": "r²SCAN", "program": "dft", "known_error": "On alloys and other crystals with few anions or none in our tests, it missed measured formation enthalpies by 0.05 eV per atom and volumes by 1.5% on average. Its competing phases and elements may have used any of our builds. Put on one zero, their energies agreed within 0.13 meV per atom in nine of ten, but about one magnetic run in fifty ended in another state."}, "notes": ["A learned potential took the relaxation's first steps, and DFT finished it. No distortion of lower symmetry was looked for, except any that an order of spins or orbitals brings, so the crystal may be unstable against one.", "The hull is built from a list of measured and predicted phases of these elements, in the same method. Most of those were relaxed by a learned potential and then loosely by DFT, which in a few left the potential's cell as it was.", "The states at the Fermi level are averaged over about 0.1 eV.", "A label such as La1 counts that element's sites, in the structure's order.", "The formation energy is relative to double hcp La, hcp Zn and fcc Al.", "Our list of phases has no other structure of this formula, so none was compared."], "structure": {"cell": {"a": 5.69, "c": 26.498}, "sites": [["La", "3a", 0, 0, 0], ["La", "6c", 0, 0, 0.1413], ["Zn", "6c", 0, 0, 0.3352], ["Al", "3b", 0, 0, 0.5], ["Al", "18h", 0.1638, 0.8362, 0.2538]], "relaxed_in": "r²SCAN", "before_relaxation": {"source": "a calculated one from the Alexandria database", "space_group": "R-3m", "cell": {"a": 5.708, "c": 26.651}, "sites": [["La", "3a", 0, 0, 0], ["La", "6c", 0, 0, 0.1408], ["Zn", "6c", 0, 0, 0.3353], ["Al", "3b", 0, 0, 0.5], ["Al", "18h", 0.1636, 0.8364, 0.253]]}}, "values": {"formation_energy_eV_per_atom": -0.478, "energy_above_hull_meV_per_atom": 29, "cohesive_energy_eV_per_atom": 3.8, "band_gap_eV": 0.0, "states_at_fermi_level_per_eV_per_atom": 0.27, "unenhanced_sommerfeld_coefficient_mJ_per_K2_per_mol_of_atoms": 0.63, "density_g_per_cm3": 4.94, "volume_Å3_per_atom": 20.64, "magnetic_order": "none", "dimensions_of_bonding": 3, "is_polar": false, "nearest_neighbours_Å": {"Zn–Al": 2.65, "Al–Al": 2.8, "La–Al": 3.28, "La–Zn": 3.29}, "neighbours": {"La1": "6 Zn at 3.29 Å, 12 Al at 3.54 Å and 2 La at 3.74 Å", "La2": "12 Al (6 at 3.28, 3 at 3.35 and 3 at 3.39 Å) and 4 La (3 at 3.55 and 1 at 3.74 Å)", "Zn": "6 Al (3 at 2.65 and 3 at 2.69 Å), 3 La at 3.29 Å and 3 Zn at 3.29 Å", "Al1": "6 Al at 2.85 Å and 6 La at 3.35 Å [icosahedron]", "Al2": "2 Zn at 2.65 and 2.69 Å, 5 Al (2 at 2.80, 1 at 2.85 and 2 at 2.89 Å) and 5 La (2 at 3.28, 1 at 3.39 and 2 at 3.54 Å) [icosahedron]"}, "lowest_mixture_of_other_formulas": [{"formula": "LaZn2Al2", "space_group": "I4/mmm", "share_of_atoms": 0.417, "formation_energy_eV_per_atom": -0.507, "structure_is_from": "the Materials Project"}, {"formula": "LaAl3", "space_group": "P6_3/mmc", "share_of_atoms": 0.333, "formation_energy_eV_per_atom": -0.481, "structure_is_from": "the Materials Project"}, {"formula": "LaAl2", "space_group": "Fd-3m", "share_of_atoms": 0.25, "formation_energy_eV_per_atom": -0.541, "structure_is_from": "the Materials Project"}], "energy_above_that_mixture_meV_per_atom": 29}, "notes_on_the_results": {"notes": ["The relaxed crystal is itself among the listed phases, one from Alexandria.", "No lower state came from starting with parallel or opposed spins.", "Its electrons could fill whole bands, but these overlap the next by at least 1.27 eV."]}, "run_times": {"relaxation_and_ground_state": ["The learned potential PET-MAD, first guess at the structure, which DFT may not use (12 atoms): 12 s on 4 vCPUs (Intel Xeon).", "r²SCAN single point, 9 runs (12 atoms): from 11 s (32 k-points, spin-polarised) to 26 s (196 k-points, spin-polarised, light settings) on 4 vCPUs (AMD EPYC), summing to 2.5 min.", "r²SCAN single point, 3 runs (24 atoms, spin-polarised, light settings): from 9 s (98 k-points) to 14 s (100 k-points) on 16 vCPUs (AMD EPYC), summing to 34 s.", "r²SCAN relaxation, 2 runs (12 atoms): 9 s (196 k-points, 5 steps) and 9 s (392 k-points, 3 steps) on 16 vCPUs (AMD EPYC).", "r²SCAN single point with band energies (12 atoms, 196 k-points, bands at 98 k-points): 10 s on 16 vCPUs (AMD EPYC).", "Together these used 27 vCPU-minutes."]}}